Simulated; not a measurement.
{"series": "The resistivity of Mn in place of an atom in conductors for wiring", "what_changes": "the conductor, and the site in a compound", "about": "These values are gathered from the members' own records, and the series may have further members that aren't given here. A pair of members is compared in the methods that have both. The methods disagree on it if two put it in opposite orders, each by more than any stated margin, and it's otherwise too close to tell if one is within that margin. Signs are counted likewise. A percentage is null where the mean size is within the margin. Agreement between methods doesn't show that they're right.", "quantities": [{"quantity": "the added resistivity in the dilute limit, in µΩ·cm per at.%, as a mean over directions", "methods_and_checks": ["The cold residual resistivity of a lone relaxed defect, by plane-wave PAW DFT, with no spin–orbit coupling. This method passed its lab check on elemental metals. The main method differed from the measured residual resistivities of 67 solutes and vacancies, in 12 elemental metals, by 30% on average, where our limit for passing is 35%. The 6 vacancies were off by a factor of 1.6 on average (5 too high), and the 12 solutes in cobalt by a factor of 1.6 on average (11 too low). The worst was a magnetic solute, too low by a factor of 4.9 in r²SCAN, but within a quarter in three other functionals. The main method differed from 6 less certain values, among them Ru's only two, by a factor of 2.3 on average. We found no measurement for Rh, Ir or a compound."], "members": [{"member": "Cu: Mn on the Cu site", "note": "The functionals differ widely here. A magnetic defect's scattering depends on how near each puts its spin-split levels to the Fermi level, so the first one's value is no surer than the others'.", "r²SCAN": 2.54, "PBEsol": 4.18, "RPBE": 3.21}, {"member": "Al3Sc: Mn on the Al site", "note": "The functionals differ widely here. A magnetic defect's scattering depends on how near each puts its spin-split levels to the Fermi level, so the first one's value is no surer than the others'.", "r²SCAN": 10.4, "PBEsol": 19.4, "RPBE": 15.1}, {"member": "Al3Sc: Mn on the Sc site", "r²SCAN": 12.7, "PBEsol": 15.2, "RPBE": 13.9}, {"member": "CoSi2: Mn on the Co site", "note": "The functionals differ widely here. A magnetic defect's scattering depends on how near each puts its spin-split levels to the Fermi level, so the first one's value is no surer than the others'.", "r²SCAN": 4.18, "PBEsol": 5.82, "RPBE": 4.94}, {"member": "CoSi2: Mn on the Si site", "note": "It has a moment only in r²SCAN, PBEsol and RPBE, and r²SCAN tends to overstate metals' moments.", "r²SCAN": 16.7, "PBEsol": 20.0, "RPBE": 18.7}, {"member": "CuAl2: Mn on the Al site", "note": "The functionals differ widely here. A magnetic defect's scattering depends on how near each puts its spin-split levels to the Fermi level, so the first one's value is no surer than the others'.", "r²SCAN": 5.22, "PBEsol": 6.72, "RPBE": 5.38}, {"member": "CuAl2: Mn on the Cu site", "note": "It has a moment only in r²SCAN, PBEsol and RPBE, and r²SCAN tends to overstate metals' moments.", "r²SCAN": 7.38, "PBEsol": 11.4, "RPBE": 8.77}, {"member": "Ir: Mn on the Ir site", "note": "Spin–orbit coupling, which these values lack, raises the small cell's by 18%. The functionals differ widely here. A magnetic defect's scattering depends on how near each puts its spin-split levels to the Fermi level, so the first one's value is no surer than the others'.", "r²SCAN": 2.77, "PBEsol": 1.57, "RPBE": 2.12}, {"member": "Mo: Mn on the Mo site", "note": "It has a moment only in r²SCAN, PBEsol and RPBE, and r²SCAN tends to overstate metals' moments.", "r²SCAN": 3.76, "PBEsol": 3.37, "RPBE": 3.62}, {"member": "NiAl: Mn on the Al site", "r²SCAN": 2.9, "PBEsol": 3.52, "RPBE": 3.05}, {"member": "NiAl: Mn on the Ni site", "note": "It has a moment only in r²SCAN, PBEsol and RPBE, and r²SCAN tends to overstate metals' moments.", "r²SCAN": 8.23, "PBEsol": 12.7, "RPBE": 11.1}, {"member": "NiSi: Mn on the Ni site", "note": "The functionals differ widely here. A magnetic defect's scattering depends on how near each puts its spin-split levels to the Fermi level, so the first one's value is no surer than the others'.", "r²SCAN": 12.5, "PBEsol": 16.3, "RPBE": 13.5}, {"member": "NiSi: Mn on the Si site", "r²SCAN": 8.25, "PBEsol": 9.86, "RPBE": 9.07}, {"member": "Rh: Mn on the Rh site", "note": "The functionals differ widely here. A magnetic defect's scattering depends on how near each puts its spin-split levels to the Fermi level, so the first one's value is no surer than the others'.", "r²SCAN": 2.2, "PBEsol": 1.5, "RPBE": 1.87}, {"member": "Ru: Mn on the Ru site", "note": "It has a moment only in r²SCAN, PBEsol and RPBE, and r²SCAN tends to overstate metals' moments.", "r²SCAN": 3.32, "PBEsol": 0.879, "RPBE": 2.11}, {"member": "RuAl: Mn on the Al site", "r²SCAN": 4.8, "PBEsol": 4.83, "RPBE": 4.89}, {"member": "RuAl: Mn on the Ru site", "note": "The functionals differ widely here. A magnetic defect's scattering depends on how near each puts its spin-split levels to the Fermi level, so the first one's value is no surer than the others'.", "r²SCAN": 4.64, "PBEsol": 3.78, "RPBE": 4.1}, {"member": "Ta: Mn on the Ta site", "note": "It has a moment only in r²SCAN and RPBE, and r²SCAN tends to overstate metals' moments.", "r²SCAN": 2.44, "PBEsol": 0.933, "RPBE": 1.38}, {"member": "TiSi2: Mn on the Si site", "note": "The functionals differ widely here. A magnetic defect's scattering depends on how near each puts its spin-split levels to the Fermi level, so the first one's value is no surer than the others'.", "r²SCAN": 22.5, "PBEsol": 30.6, "RPBE": 27.3}, {"member": "TiSi2: Mn on the Ti site", "note": "It has a moment only in r²SCAN, and r²SCAN tends to overstate metals' moments.", "r²SCAN": 18.7, "PBEsol": 16.4, "RPBE": 16.8}, {"member": "Al: Mn on the Al site", "note": "The functionals differ widely here. A magnetic defect's scattering depends on how near each puts its spin-split levels to the Fermi level, so the first one's value is no surer than the others'.", "r²SCAN": 3.68, "PBEsol": 4.84, "RPBE": 4.03}, {"member": "Co: Mn on the Co site"}, {"member": "Nb: Mn on the Nb site", "note": "It has a moment only in r²SCAN, PBEsol and RPBE, and r²SCAN tends to overstate metals' moments.", "r²SCAN": 2.58, "PBEsol": 1.21, "RPBE": 1.81}, {"member": "W: Mn on the W site", "note": "Spin–orbit coupling, which these values lack, raises the small cell's by 25%. It has a moment only in r²SCAN, PBEsol and RPBE, and r²SCAN tends to overstate metals' moments.", "r²SCAN": 4.49, "PBEsol": 3.75, "RPBE": 4.02}, {"member": "Ag: Mn on the Ag site", "note": "The functionals differ widely here. A magnetic defect's scattering depends on how near each puts its spin-split levels to the Fermi level, so the first one's value is no surer than the others'.", "r²SCAN": 1.85, "PBEsol": 3.03, "RPBE": 2.35}, {"member": "Au: Mn on the Au site", "note": "The functionals differ widely here. A magnetic defect's scattering depends on how near each puts its spin-split levels to the Fermi level, so the first one's value is no surer than the others'.", "r²SCAN": 2.27, "PBEsol": 3.21, "RPBE": 2.67}, {"member": "Ni: Mn on the Ni site"}, {"member": "Pd: Mn on the Pd site"}, {"member": "Pt: Mn on the Pt site"}, {"member": "V: Mn on the V site"}]}]}